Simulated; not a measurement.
{"formula": "CaBiCr2O6", "space_group": "Pmn2_1", "property": "band gap", "method": {"name": "HSE06, without phonons or spin–orbit coupling", "program": "dft", "known_error": "In our tests on 44 magnetic insulators of 3d metals, HSE06 missed the measured gap, mostly an edge of absorption, by 0.7 eV on average, and was usually too wide."}, "notes": ["The least direct gap is taken within one spin.", "Spin–orbit coupling, which is left out, may narrow or close this gap.", "In our tests on 266 insulators with bismuth, it took 0.45 eV off the gap in the median, and up to 1.7.", "HSE06's band edges were sought on its k-mesh, at points where the ground state's bands lie at or near their edges, and where its own levels pointed to a narrower gap. So a place that symmetry doesn't fix is usually taken from those bands, and is only rough.", "HSE06 can hold up moments and open a false gap in a compound that is really a metal, as many with one d electron or a mixed valence are.", "HSE06 with spin–orbit coupling isn't set up here for magnets.", "Coordinates of k are in the reciprocal axes of the conventional cell.", "The remaining notes are on the crystal's structure and ground state.", "r²SCAN+U can choose the wrong magnetic order, or give one to a crystal that really has none.", "With a U, an order of the d orbitals can distort a crystal far more than it really does."], "caution": "The crystal's structure or ground state is in some doubt; see the notes after the results.", "values": {"band_gap_eV": 0.27, "gap_type": "indirect", "valence_top_at": "zone-boundary point k = (0, 0.5, 0.5)", "conduction_bottom_at": "near k = (0.12, 0, 0)", "least_direct_gap_eV": 0.35, "least_direct_gap_at": "near k = (0.12, 0, 0)", "band_gap_with_spin_orbit_eV": null, "sizes_of_the_largest_moments_within_atomic_spheres_μB": {"Cr": 2.31, "O": 0.11}}, "structure": {"cell": {"a": 7.582, "b": 5.487, "c": 5.329}, "sites": [["Ca", "2a", 0, 0.1985, 0], ["Bi", "2a", 0, 0.6989, 0.4728], ["Cr", "4b", 0.2489, 0.2499, 0.4873], ["O", "2a", 0, 0.2793, 0.5744], ["O", "2a", 0, 0.778, 0.8945], ["O", "4b", 0.2021, 0.4594, 0.1948], ["O", "4b", 0.2036, 0.9539, 0.2849]], "relaxed_in": "r²SCAN+U (U = 1 eV on Cr)", "starting_structure": "a calculated one from the Alexandria database"}, "ground_state": {"method": "r²SCAN+U", "program": "dft", "energy_above_hull_meV_per_atom": 36, "band_gap_eV": 0.0, "band_gap_with_spin_orbit_eV": 0.0, "magnetic_order": "ferromagnetic"}, "notes_on_the_results": {"notes": ["Both edges belong to the majority spin.", "The remaining notes are on the crystal's structure and ground state.", "The crystal's relaxation began in space group Cm with 10 atoms in the primitive cell, and didn't keep that symmetry.", "The ground state's Fermi level lies about 0.8 eV below a gap of about 1.4 eV, with 2 holes between them for every 20 atoms.", "The crystal comes out as a metal with its U, which suits insulators: a U favours moments, and an order of charges or orbitals that would open a gap can be missed."]}, "run_times": {"this_property": ["HSE06 single point with band energies, 3 runs (20 atoms, 64 k-points, spin-polarised): from 1.9 min (bands at 5 k-points) to 2.1 min (bands at 3 k-points) on 16 vCPUs (AMD EPYC), summing to 5.9 min.", "PBEsol+U single point, 6 runs (20 atoms, 18 k-points, spin-polarised): 13 to 15 s each on 4 vCPUs (AMD EPYC), summing to 84 s.", "PBEsol+U search for the lowest filling of the orbitals (20 atoms, 18 k-points, spin-polarised, light settings): 17 s on 4 vCPUs (AMD EPYC).", "Together these used 1.7 vCPU-hours."]}}